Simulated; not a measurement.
{"material": "amorphous Si₆₄Al₃₆ oxide", "family": "silicate glasses and oxynitrides", "design": {"base": "Si", "second": "Al", "second_percent": 36, "third": null, "third_percent": 0, "fourth": null, "fourth_percent": 0, "nitrogen": 0}, "nominal_atomic_percent": {"Al": 12.77, "O": 64.54, "Si": 22.7}, "method": "One cell of this glass, which learned potentials quenched from the melt and DFT then relaxed. One cell's values scatter about the glass's. Springs kept the hot anions from pairing. So fast a quench leaves more disorder than a real glass has, and the composition may really crystallise or unmix. VASP then calculated the cells in r²SCAN+rVV10 at one k-point, without spin. A learned potential proposes how the ions follow a strain or a field, and directions in which it slides are pinned. That can leave one cell's modulus a fifth too high. The moduli are Voigt's averages, an upper bound. Neighbours are counted within 1.32 times the cation's usual distance to its three nearest anions, and their means are over the cations. The mean bond length averages each kind of bond's median. The formation energy is from the elements' crystals and molecules, with no correction. The electrons' responses are plain r²SCAN's. The spectrum is of independent electrons on a finer mesh, with the empty bands raised by HSE06's shift. Tauc's line is fitted where α is 30,000 to 200,000 per cm, and no gap is given where it ends well below the cells' lowest transitions. The index is at 633 nm, from ε∞ in a finite field, with that spectrum's dispersion.", "check_against_measurements": {"summary": "Against measurements on dense films and bulk glasses of oxides and oxynitrides, this method's mean error, and its root-mean-square error in a change, were: density 1% low and 5% (45 cases); Young's modulus 18% low and 21% (29 cases); index 1% high and 3% (34 cases); dielectric constant κ 3% low and 37% (76 cases); Tauc gap 13% low and 23% (31 cases, and 1 with no value). Over amorphous materials of all sorts, they were 1% high and 2% for 50 bond lengths, and 1% high and 13% for 53 coordination numbers. No formation energy or thermal conductivity was compared.", "properties": {"density": {"bar": "met", "least_change_taken_as_resolved": "12%"}, "Young's modulus": {"bar": "missed, with an error in a change of 21% (23% among films), against a bar of 11% and 64% for predicting no change", "least_change_taken_as_resolved": "26%"}, "refractive index": {"bar": "missed, with an error in a change of 4.1% among films, against a bar of 3.5% and 19% for predicting no change", "least_change_taken_as_resolved": "7%"}, "dielectric constant κ": {"bar": "missed, with an error in a change of 37% (45% among films), against a bar of 15% and 90% for predicting no change", "least_change_taken_as_resolved": "45%"}, "Tauc gap": {"bar": "missed, with an error in a change of 23%, against a bar of 9% and 39% for predicting no change", "least_change_taken_as_resolved": "26%"}, "mean bond length": {"bar": "missed, with an error in a change of 2.7% among films, against a bar of 2% and 22% for predicting no change", "least_change_taken_as_resolved": "4%"}, "mean coordination number": {"bar": "missed, with an error in a change of 13% (15% among films), against a bar of 10% and 69% for predicting no change", "least_change_taken_as_resolved": "17%"}}}, "atoms_in_the_cell": {"Al": 12, "O": 64, "Si": 23}, "density_g_per_cm3": 2.459, "youngs_modulus_gpa": 81.575, "mean_coordination": 3.943, "mean_bond_length_angstrom": 1.661, "formation_energy_ev_per_atom": -2.962, "static_dielectric_constant": 4.955, "refractive_index": 1.53, "tauc_gap_ev": 6.331, "bulk_modulus_gpa": 54.181, "shear_modulus_gpa": 32.654, "electronic_dielectric_constant": 2.313, "hse06_gap_between_levels_at_gamma_ev": 5.262, "failures": [], "structure_from_the_learned_potential": {"cubic_cell_side_angstrom": 11.061, "positions_angstrom": {"Al": [[7.511, 6.108, 10.99], [5.9, 2.252, 7.841], [2.8, 2.6, 6.992], [1.184, 10.324, 9.751], [9.831, 3.814, 6.759], [8.564, 0.863, 7.014], [10.578, 5.422, 8.789], [3.775, 1.705, 3.077], [8.96, 7.834, 4.816], [3.564, 8.679, 10.765], [8.116, 0.3, 1.699], [1.19, 7.807, 4.664]], "O": [[8.174, 4.534, 10.664], [10.995, 4.577, 10.191], [2.817, 8.294, 4.913], [9.543, 0.061, 2.747], [1.072, 6.998, 0.461], [1.893, 3.504, 5.804], [3.73, 1.65, 10.61], [9.059, 4.747, 8.127], [8.74, 0.145, 0.119], [9.735, 4.694, 5.329], [3.429, 3.213, 2.306], [10.718, 8.556, 5.349], [1.807, 10.758, 0.234], [10.85, 7.105, 9.133], [4.509, 3.25, 7.021], [1.084, 7.512, 2.994], [4.454, 10.077, 10.385], [0.382, 4.802, 7.37], [9.616, 2.172, 6.711], [7.104, 6.779, 1.418], [7.914, 6.944, 5.918], [7.148, 6.236, 9.295], [0.634, 1.738, 2.974], [1.386, 2.674, 0.03], [5.055, 0.94, 8.546], [1.962, 8.642, 9.762], [2.928, 5.92, 1.972], [6.815, 10.226, 2.103], [5.84, 5.333, 6.351], [5.267, 7.731, 5.974], [10.637, 10.656, 9.404], [2.851, 8.7, 1.411], [1.089, 9.964, 7.002], [9.357, 10.41, 6.582], [6.757, 3.528, 8.576], [3.483, 4.371, 10.941], [3.838, 9.793, 6.655], [9.372, 2.745, 3.585], [8.235, 0.704, 8.692], [10.237, 3.126, 1.22], [4.732, 1.605, 4.485], [0.973, 10.192, 2.668], [2.168, 6.074, 9.322], [5.128, 9.531, 4.17], [4.156, 7.042, 10.674], [2.618, 1.026, 6.415], [5.33, 4.959, 1.789], [4.609, 5.27, 8.721], [7.037, 0.23, 4.446], [2.625, 10.992, 8.771], [6.921, 2.943, 4.383], [7.43, 1.916, 1.986], [0.252, 4.462, 3.184], [7.765, 4.569, 2.603], [6.191, 6.31, 3.936], [10.127, 2.08, 9.874], [2.506, 3.037, 8.694], [6.774, 1.501, 6.515], [3.085, 5.558, 6.691], [0.169, 0.066, 4.881], [0.944, 6.038, 5.164], [3.333, 0.245, 2.338], [9.786, 6.718, 3.748], [7.789, 8.851, 4.123]], "Si": [[2.234, 10.347, 1.708], [10.708, 3.01, 2.743], [3.645, 5.76, 9.874], [3.791, 4.602, 1.631], [6.292, 1.56, 4.915], [1.981, 7.226, 1.769], [1.608, 4.989, 6.281], [7.862, 3.005, 3.053], [7.705, 4.681, 9.099], [4.076, 0.373, 9.64], [9.384, 0.589, 9.813], [11.005, 0.255, 3.289], [2.563, 10.672, 7.087], [10.875, 3.122, 10.818], [6.68, 9.896, 3.658], [1.154, 7.207, 9.93], [10.579, 5.447, 4.242], [4.532, 4.909, 7.142], [6.399, 6.645, 5.536], [2.719, 2.858, 10.26], [10.8, 10.095, 6.028], [4.264, 8.844, 5.369], [6.62, 5.693, 2.521]]}}, "structure_relaxed_by_dft": {"cubic_cell_side_angstrom": 11.041, "positions_angstrom": {"Al": [[7.508, 6.128, 10.949], [5.89, 2.249, 7.825], [2.805, 2.592, 6.97], [1.195, 10.305, 9.737], [9.825, 3.791, 6.75], [8.53, 0.854, 7.003], [10.568, 5.41, 8.759], [3.741, 1.698, 3.097], [8.946, 7.828, 4.804], [3.571, 8.657, 10.754], [8.1, 0.314, 1.698], [1.185, 7.79, 4.66]], "O": [[8.171, 4.544, 10.658], [10.985, 4.583, 10.172], [2.806, 8.281, 4.907], [9.513, 0.073, 2.755], [1.044, 7.005, 0.448], [1.91, 3.493, 5.764], [3.737, 1.647, 10.605], [9.054, 4.718, 8.115], [8.757, 0.144, 0.133], [9.71, 4.681, 5.328], [3.417, 3.207, 2.321], [10.689, 8.532, 5.342], [1.801, 10.744, 0.242], [10.845, 7.096, 9.071], [4.509, 3.235, 7.0], [1.062, 7.493, 2.995], [4.46, 10.056, 10.374], [0.391, 4.765, 7.35], [9.599, 2.149, 6.695], [7.083, 6.788, 1.4], [7.909, 6.951, 5.918], [7.129, 6.219, 9.257], [0.634, 1.732, 2.979], [1.39, 2.673, 0.032], [5.036, 0.939, 8.514], [1.975, 8.63, 9.742], [2.896, 5.904, 1.955], [6.788, 10.232, 2.089], [5.845, 5.311, 6.328], [5.259, 7.713, 5.978], [10.631, 10.645, 9.376], [2.834, 8.681, 1.413], [1.083, 9.933, 7.001], [9.317, 10.379, 6.569], [6.749, 3.51, 8.573], [3.487, 4.357, 10.921], [3.834, 9.776, 6.65], [9.347, 2.746, 3.58], [8.216, 0.702, 8.684], [10.224, 3.125, 1.221], [4.705, 1.598, 4.502], [0.956, 10.164, 2.669], [2.173, 6.058, 9.305], [5.117, 9.506, 4.159], [4.165, 7.024, 10.663], [2.591, 1.02, 6.398], [5.314, 4.959, 1.793], [4.609, 5.243, 8.704], [7.019, 0.233, 4.437], [2.627, 10.973, 8.762], [6.89, 2.943, 4.362], [7.41, 1.926, 1.968], [0.26, 4.452, 3.194], [7.754, 4.577, 2.596], [6.183, 6.318, 3.926], [10.111, 2.085, 9.851], [2.512, 3.028, 8.671], [6.771, 1.503, 6.502], [3.09, 5.55, 6.665], [0.163, 0.057, 4.883], [0.929, 6.03, 5.163], [3.328, 0.231, 2.357], [9.748, 6.702, 3.734], [7.779, 8.84, 4.1]], "Si": [[2.223, 10.323, 1.715], [10.689, 3.006, 2.744], [3.653, 5.745, 9.856], [3.777, 4.593, 1.633], [6.273, 1.561, 4.911], [1.952, 7.214, 1.763], [1.614, 4.972, 6.257], [7.841, 3.015, 3.04], [7.701, 4.664, 9.086], [4.08, 0.372, 9.63], [9.379, 0.591, 9.794], [10.978, 0.252, 3.293], [2.556, 10.651, 7.081], [10.861, 3.126, 10.798], [6.662, 9.88, 3.641], [1.156, 7.199, 9.894], [10.549, 5.439, 4.24], [4.536, 4.896, 7.122], [6.395, 6.635, 5.529], [2.724, 2.851, 10.24], [10.769, 10.067, 6.031], [4.258, 8.823, 5.364], [6.608, 5.702, 2.507]]}}, "run_times": ["melt and quench on the learned potential PET-MAD-S 1.6 (with VASP's single points, to correct its pressure), 4 runs (96 to 104 atoms): 6,552 to 7,646 s each on 4 vCPUs (AMD EPYC).", "r²SCAN+rVV10 relaxation in VASP, 6 runs (96 to 104 atoms): 175 to 389 s each on 16 vCPUs (AMD EPYC, Intel Xeon).", "r²SCAN response to a field in VASP, 4 runs (96 to 104 atoms): 804 to 1,397 s each on 16 vCPUs (AMD EPYC, Intel Xeon).", "r²SCAN response to a field in VASP (again, by damped steps, as the Born charges had missed their sum rule), 3 runs (96 to 104 atoms): 1,145 to 2,626 s each on 16 vCPUs (AMD EPYC).", "r²SCAN+rVV10 force constants in VASP, 4 runs (96 to 104 atoms): 423 to 732 s each on 16 vCPUs (AMD EPYC, Intel Xeon).", "r²SCAN+rVV10 elastic constants in VASP, 6 runs (96 to 104 atoms): 600 to 1,135 s each on 16 vCPUs (AMD EPYC, Intel Xeon).", "HSE06 levels in VASP, 4 runs (96 to 104 atoms): 95 to 136 s each on 16 vCPUs (AMD EPYC).", "r²SCAN optical spectrum in VASP, 4 runs (96 to 104 atoms): 308 to 836 s each on 16 vCPUs (AMD EPYC).", "melt and quench on the learned potential PET-MAD-S 1.6, 2 runs (99 atoms): 3,842 to 4,016 s each on 4 vCPUs (AMD EPYC, Intel Xeon)."]}